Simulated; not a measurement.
{"formula": "PbSnTe2", "space_group": "R3m", "property": "point defect", "of": {"defect": "Te vacancy", "site": ["Te", "3a", 0, 0, 0.7713]}, "method": {"name": "DD-RSH-CAM supercell at one k-point, with the atoms held where r²SCAN+rVV10 left them after a search in PBEsol, and corrected for its size", "program": "VASP 6.6.1, with our DFT code for the band gap and the permittivities, and pydefect 0.10.1 for the correction", "known_error": "Seven anion vacancies' levels were 0.2 eV from measured ones on average."}, "notes": ["VASP then ran DD-RSH-CAM on two of the defect's structures and on the perfect cell, with the atoms held. Those are the states that were stable in r²SCAN or might become so, and the hybrid hasn't tested any other charge. The valence-band top is the perfect cell's highest level, moved by r²SCAN's step from its k-point to the true top, and the gap of 0.4 eV is DD-RSH-CAM's by our DFT code. Spin–orbit coupling is left out, and may narrow that gap by up to about 1 eV. DD-RSH-CAM's share of exact exchange falls from 100% at short range to 5% at long range, which is the inverse of the crystal's electronic permittivity, and is half way between at 0.4 Å.", "The remaining notes are on the crystal's structure and ground state.", "Without spin–orbit coupling, the gap in r²SCAN+rVV10 of a compound of Pb, Bi or Po can be far wider than the real one, as it is in PbTe and Bi₂Te₃.", "With spin–orbit coupling a gap in r²SCAN+rVV10 is usually too narrow, so it needn't be nearer the real one than the gap without."], "caution": "Some of these results are doubtful; see the notes after them.", "structure": {"cell": {"a": 4.42, "c": 24.235}, "sites": [["Pb", "3a", 0, 0, 0], ["Sn", "3a", 0, 0, 0.172], ["Te", "3a", 0, 0, 0.5937], ["Te", "3a", 0, 0, 0.7713]], "relaxed_in": "r²SCAN+rVV10", "starting_structure": "a calculated one from the Alexandria database"}, "values": {"host_band_gap_eV": 0.43}, "ground_state": {"method": "r²SCAN+rVV10", "program": "our DFT code", "energy_above_hull_meV_per_atom": 58, "magnetic_order": "none"}, "notes_on_the_results": {"notes": ["Charges from +2 to 0 were calculated, in a supercell of 48 atoms whose images lie 12.2 Å apart. There, at one mean-value k-point, away from Γ, VASP relaxed eight defect structures with PBEsol, and then, with r²SCAN+rVV10, the best at each charge that the defect held. A relaxation stops, often at its first step in the second functional, once it is predicted to gain under 4 meV more in the first or 8 meV in the second, and that gain is counted. One that runs out of steps may have up to 50 meV left. The size correction (after Kumagai and Oba) uses a static permittivity of 37 to 45 by axis. Of two sites it is on the one that is lowest at a charge of +2, by 0.04 eV in PBEsol. Its other charges were started only there, and on another site its levels may differ.", "As the Fermi level rises through the gap, the defect's charge seems to go from +2 to 0. (+2/0) isn't settled: at a charge of +1, not every starting structure settled in the search for a distortion that traps its electron. Whatever that state's energy, the charges +2 and 0 cross 0.29 eV above the valence-band top and 0.14 eV below the conduction-band bottom. The charge of 0 may not be stable at all, since the state at a charge of +1 may lie lower. No negative state was found to be stable in the gap.", "Counting from the valence-band top, the study from r²SCAN+rVV10's energies, in HSE06's gap of 0.5 eV, has (+2/0) unsettled at 0.32 eV.", "At a charge of +2, its 3 nearest Sn (at first 3.03 Å away) move about 0.1 Å outwards, and its 3 nearest Pb (at first 3.60 Å away) move about 0.05 Å outwards. At a charge of 0, its 3 nearest Sn (at first 3.03 Å away) move about 0.15 Å outwards, and its 3 nearest Pb (at first 3.60 Å away) move about 0.1 Å outwards.", "No run was made at a negative charge, since the search stops where PBEsol shows no level of the defect's own for more electrons, so such a state isn't ruled out. Not every starting structure settled in the search for a distortion that traps an electron at a charge of +2, so a lower state at a charge of +1 may have been missed.", "The study in r²SCAN has these doubts, which the hybrid hasn't tested. A separate search, for the crystal's doping limits, found this defect lower, with a formation energy at the valence-band top of 2.10 eV at a charge of −2, though perhaps on another site. So a stable charge or a level may be missing or wrong here.", "The remaining notes are on the crystal's structure and ground state.", "Another structure of this formula, one from the Materials Project in space group R-3m, lies 53 meV per atom below the crystal."]}, "run_times": {"this_property": ["Our DFT code, r²SCAN DFPT permittivity and Born charges with their ground state (4 atoms, 196 k-points, 784-point k-mesh for the density and further k-points of its own for the field's response): 97 s on 4 vCPUs (AMD EPYC).", "Our DFT code, RPA@r²SCAN dielectric matrix at one q-point with its ground state (4 atoms, 4 k-points, 1,227 empty bands, 150 eV screening cutoff): 9 s on 16 vCPUs (AMD EPYC).", "Our DFT code, DD-RSH-CAM single point (4 atoms, 108 k-points): 32 s on 16 vCPUs (AMD EPYC).", "Our DFT code, DD-RSH-CAM's screened stand-in single point with band energies (4 atoms, 108 k-points, bands at 9 k-points): 76 s on 16 vCPUs (AMD EPYC).", "Our DFT code, r²SCAN single point, 2 runs (4 atoms): 5 s (75 k-points) and 8 s (338 k-points) on 4 vCPUs (AMD EPYC).", "Our DFT code, r²SCAN single point with band energies, 5 runs (4 atoms, 196 k-points): from 5 s (bands at 4 k-points) to 13 s (bands at 99 k-points) on 4 vCPUs (AMD EPYC), summing to 41 s.", "Our DFT code, HSE06 single point with band energies (4 atoms, 108 k-points, bands at 9 k-points): 86 s on 16 vCPUs (AMD EPYC).", "Our DFT code, r²SCAN DFPT Γ-point phonons, permittivity and Born charges with their ground state (4 atoms, 196 k-points, 784-point k-mesh for the density and further k-points of its own for the field's response): 44 s on 16 vCPUs (AMD EPYC).", "pydefect, finite-size charge corrections, 7 runs: 2 to 4 s each on 4 vCPUs (AMD EPYC), summing to 17 s.", "Its runs, timed or not, include those on the perfect crystal, and the semilocal search for the defect's structures."]}}